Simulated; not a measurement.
{"molecule": "InH2(NMe3)", "what": "The cross section and rate for the ionisation of dihydrido(trimethylamine)indium by electrons, with its polarisability, in the gas", "formula": "C3H11InN", "ligands": {"NMe3": "trimethylamine"}, "about": "Each species is calculated as one molecule in vacuum, in its lowest form found. Molecules are chosen to fill series, and some have never been made.", "series": ["The ions of MH2(NMe3), in the gas", "The ions of In(NMe3)X2, in the gas", "The ions of InH2L (L neutral), in the gas", "The ions of InHₙ(NMe3), in the gas"], "method": {"structure": "The lowest form found of the neutral, a doublet, from starts that the learned potential OrbMol-v2 proposed. It was relaxed in ωB97X-D3(BJ), in PySCF.", "cross_section": "The binary-encounter-Bethe (BEB) model of Kim and Rudd (Phys. Rev. A 50, 3954), a formula with no fitted constant, on the binding and kinetic energies of Hartree–Fock orbitals from PySCF 2.15.1. Those are in def2-TZVP. The level with the largest share (100%) of the orbital that ωB97X-D3(BJ)'s ion lacks is moved to ωB97M-V's vertical ionisation energy, as is any that lies above that, and the others keep Hartree–Fock's energies, which are often too deep. The rates depend strongly on those levels, so they're rougher than the peak. It's the total over all the ions that a collision gives, but leaves out excitation followed by autoionisation. Orbitals of like energies are listed together. Atoms beyond Ne have that basis uncontracted, and SBKJC core potentials, after Huo and Kim (Chem. Phys. Lett. 319, 576). Ionisation from those cores is left out.", "on_G₀W₀'s_levels": "The same sum, on ωB97X-D3(BJ)'s orbitals in that basis, with their binding energies from PySCF's G₀W₀ (density-fitted, by analytic continuation), and with no level moved. Each estimates a band of the photoelectron spectrum, without spin–orbit coupling, though beyond about 20 eV a real band often breaks up into satellites. Levels that DFT puts deeper than 40 eV only keep DFT's energies, and are marked so. A level's make-up is Löwdin's, in the free atoms' orbitals. Each spin has levels of its own, which only roughly stand for the ion's multiplets.", "dipole_and_polarisability": "ωB97M-V without its VV10 term, in PySCF, with all electrons in x2c-TZVPPall and diffuse functions. The polarisability is the electronic part alone, from the dipole in small static fields."}, "checks_against_measurements": ["On 13 measured peak cross sections of main-group molecules (etchants, CO2 and halides of Si, Ga, Ge and Sn), BEB on Hartree–Fock's levels is off by a mean of 1.54 Å² (20.6%), and it misses the limits that were set beforehand (20% in values, 50% in their differences, and 85% of those with the right sign). Its mean signed error is -9.8%, and its largest is 3.71 Å². Its differences between related molecules are 38% off, and 10 of the 11 that are clearly not zero have the right sign. On those 13, BEB on G₀W₀'s levels is off by 22.7%, and misses the limits too. On 7 more (alcohols, oxides of nitrogen and C2H2), which are too few to judge, the two are off by 12.5% and 20.6%, or 16.1% and 19.5% with a rough value for SiMe4.", "The rates, and the cross sections away from the peak, aren't checked.", "On 240 measured photoelectron bands up to 20 eV, of 50 small closed-shell molecules with no metal (matched in order), G₀W₀ is off by a mean of 0.24 eV (1.6%) and at most 1.0 eV, which passes the limit of 3% that was set beforehand. On 58 measured first bands of closed shells, many with heavy atoms, G₀W₀ is off by a mean of 0.15 eV (1.3%) and at most 0.5 eV, which passes the limit of 3% that was set beforehand. Radicals' aren't checked.", "On 16 measured polarisabilities (of hydrides, halides, three metallocenes and OsO4), ωB97M-V is off by a mean of 0.31 Å³ (3.6%), which passes the limit of 6% that was set beforehand, as do its trends. It had no case like this one, so this counts as unchecked."], "vertical_ionisation_energy_eV": {"ωB97M-V": 6.35, "PBE0-D3(BJ)": 6.35, "r²SCAN-D4": 6.45, "B2GP-PLYP-D3(BJ)": 6.33, "CCSD(T)": 6.34}, "Hartree–Fock_orbitals_[binding_eV,kinetic_eV,electrons]": [[6.7, 15.5, 1, "moved to the ionisation energy"], [9.8, 17.7, 1], [10.4, 17.7, 1], [11.0, 37.1, 1], [11.2, 39.5, 1], [13.2, 22.2, 1], [14.0, 19.6, 1], [14.6, 35.4, 4], [14.9, 29.5, 2], [15.7, 27.9, 4], [18.0, 31.2, 4], [18.9, 26.7, 2], [22.9, 39.4, 2], [26.6, 92.1, 4], [26.7, 121.4, 1], [26.8, 73.2, 3], [26.8, 114.9, 5], [26.9, 79.7, 1], [34.6, 46.5, 2], [96.2, 89.6, 6], [143.5, 59.7, 2], [306.8, 435.9, 6], [424.8, 601.9, 2]], "BEB_cross_section_Å²": {"8 eV": 0.506, "10 eV": 1.07, "12 eV": 1.89, "15 eV": 3.25, "20 eV": 6.26, "30 eV": 10.7, "50 eV": 14.5, "70 eV": 15.3, "100 eV": 14.9, "200 eV": 11.9, "500 eV": 7.14, "1000 eV": 4.38}, "its_peak": {"eV": 73, "Å²": 15.3}, "BEB_rate_coefficient_for_Maxwellian_electrons_m³_per_s": {"kT = 2 eV": {"value": 1.3e-15, "with_the_methods'_highest_and_lowest_ionisation_energies": [1.3e-15, 1.4e-15]}, "kT = 3 eV": {"value": 6.2e-15, "with_the_methods'_highest_and_lowest_ionisation_energies": [5.9e-15, 6.2e-15]}, "kT = 5 eV": {"value": 2.8e-14, "with_the_methods'_highest_and_lowest_ionisation_energies": [2.7e-14, 2.8e-14]}, "kT = 10 eV": {"value": 1.2e-13, "with_the_methods'_highest_and_lowest_ionisation_energies": [1.2e-13, 1.2e-13]}}, "on_G₀W₀'s_levels": {"G₀W₀_levels_[binding_eV,kinetic_eV,electrons,make-up]": [[6.5, 17.0, 1, "58% In 5p, 20% In 5s"], [9.3, 18.5, 1, "65% H 1s, 30% In 5p"], [9.8, 18.8, 1, "67% H 1s, 28% In 5p"], [10.1, 41.4, 2, "50% N 2p, 29% H 1s"], [12.6, 21.1, 1, "42% In 5s, 41% H 1s"], [13.1, 20.8, 1, "45% In 5s, 40% H 1s"], [13.8, 35.4, 4, "50% C 2p, 30% H 1s"], [14.1, 30.3, 2, "58% C 2p, 40% H 1s"], [14.9, 28.6, 4, "60% C 2p, 35% H 1s"], [16.8, 32.2, 4, "49% C 2p, 23% H 1s"], [17.2, 26.5, 2, "46% C 2p, 24% N 2p"], [20.6, 40.9, 2, "36% H 1s, 23% C 2s"], [23.2, 118.9, 10, "97% In 4d"], [23.8, 40.4, 4, "45% C 2s, 29% H 1s"], [29.6, 47.3, 2, "44% N 2s, 25% C 2s"], [84.0, 89.9, 6, "100% In 4p", "DFT's"], [127.1, 60.5, 2, "99% In 4s", "DFT's"], [280.8, 435.5, 6, "99% C 1s", "DFT's"], [393.7, 601.4, 2, "100% N 1s", "DFT's"]], "BEB_cross_section_Å²": {"8 eV": 0.429, "10 eV": 1.02, "12 eV": 2.02, "15 eV": 3.67, "20 eV": 7.17, "30 eV": 12.3, "50 eV": 16.4, "70 eV": 17.1, "100 eV": 16.6, "200 eV": 13.2, "500 eV": 7.86, "1000 eV": 4.81}, "its_peak": {"eV": 71, "Å²": 17.2}, "BEB_rate_coefficient_for_Maxwellian_electrons_m³_per_s": {"kT = 2 eV": 1.3e-15, "kT = 3 eV": 6.5e-15, "kT = 5 eV": 3.1e-14, "kT = 10 eV": 1.3e-13}, "agreement": "Its first level, at 6.46 eV, is 2% above ωB97M-V's vertical ionisation energy. Its peak is 12% above that on Hartree–Fock's levels, and its rate at kT = 3 eV is 6% above theirs."}, "in_ωB97M-V": {"dipole_moment_D": 4.39, "mean_polarisability_Å³": 14.9}, "atoms_in_ωB97X-D3(BJ)_Å": "In 0.000 0.000 0.000; H 0.087 -0.894 -1.514; H -1.457 0.915 0.370; C 2.504 1.462 -1.302; N 1.175 1.891 -0.854; C 0.387 2.398 -1.984; C 1.276 2.905 0.202; H 3.072 2.305 -1.737; H 3.065 1.055 -0.448; H 2.397 0.670 -2.057; H 0.868 3.284 -2.441; H 0.288 1.609 -2.743; H -0.618 2.673 -1.634; H 1.841 2.494 1.052; H 0.268 3.171 0.550; H 1.787 3.815 -0.164", "run_times": ["ωB97X-D3(BJ) relaxations of a neutral species, with its vibrations, and its single points in four functionals and with spin–orbit coupling, and its ions at that structure, its Hartree–Fock orbitals and its dipole in small fields, in PySCF (16 atoms): 908 s on 8 vCPUs (AMD EPYC).", "ωB97X-D3(BJ) single points of a neutral and its cation, with the neutral's Hartree–Fock orbitals and G0W0 levels, in PySCF (16 atoms): 77 s on 4 vCPUs (AMD EPYC)."]}